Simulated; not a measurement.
{"formula": "TlW2MoO8", "space_group": "P-3m1", "property": "magnetic ground state among collinear orders", "method": {"name": "r²SCAN+U (U = 3 eV on W and 2.7 eV on Mo)", "program": "dft", "known_error": "On oxides and halides with a U in our tests, it told rightly whether a magnet has a net moment or is an antiferromagnet in 158 of 184, missed measured ordered moments by 0.3 μB on average, and gave an order to 10 of 11 that really have none. Its competing phases and elements may have used any of our builds. Put on one zero, their energies agreed within 0.13 meV per atom in nine of ten, but about one magnetic run in fifty ended in another state."}, "notes": ["The moments are spins alone, and a site's is that within a sphere whose radius is about 0.4 of its atom's shortest bond. That holds only a third to three quarters of a 4d or 5d ion's spin.", "The values with spin–orbit coupling rest on a further run, with no atom moved and the spins started along c. All the others leave it out.", "The gap in r²SCAN+U may be too narrow, but a U on Mo or W can also open a gap in a crystal that is really a metal.", "The nearest spins form triangles, whose three spins can't all be opposed. So a non-collinear order, which this search leaves out, may be lower."], "caution": "Some of these results are doubtful; see the notes after them.", "values": {"magnetic_order": "antiferromagnetic", "kind_of_order_is_decided_in_this_method": true, "net_moment_μB_per_formula_unit": 0.0, "site_moments_μB": {"Mo": [1.7, -1.7]}, "with_spin_orbit": {"sizes_of_spin_moments_μB": {"Mo": 1.69}}, "without_it_on_the_same_k_points": {"sizes_of_spin_moments_μB": {"Mo": 1.7}}, "list_of_orders": [{"order": "the ground state's order (spins opposed in 2/3 of the Mo–Mo pairs at 5.84 Å and all at 7.39 Å)", "energy_meV_per_magnetic_atom": -6.6}, {"order": "spins opposed in 2/3 of the Mo–Mo pairs at 5.84 Å and none at 7.39 Å", "energy_meV_per_magnetic_atom": -6.6}, {"order": "spins opposed in none of the Mo–Mo pairs at 5.84 Å and all at 7.39 Å", "energy_meV_per_magnetic_atom": 0.0}, {"order": "parallel spins", "energy_meV_per_magnetic_atom": 0}]}, "structure": {"cell": {"a": 5.842, "c": 7.393}, "sites": [["Tl", "1a", 0, 0, 0], ["W", "2d", "1/3", "2/3", 0.2536], ["Mo", "1b", 0, 0, 0.5], ["O", "2d", "1/3", "2/3", 0.0179], ["O", "6i", 0.1658, 0.8342, 0.3313]], "relaxed_in": "r²SCAN+U (U = 3 eV on W and 2.7 eV on Mo)", "starting_structure": "a calculated one from the Alexandria database"}, "ground_state": {"method": "r²SCAN+U", "program": "dft", "energy_above_hull_meV_per_atom": 26}, "notes_on_the_results": {"notes": ["By their coarse meshes of k-points, the list's energies can be several meV off.", "Spins are opposed in 2/3 of the Mo–Mo pairs at 5.84 Å and in all at 7.39 Å. The spins form alternating (011) layers, 4.2 Å apart.", "This is the lowest state found from five collinear starts. The list's distances and energies, per Mo, are from rougher runs with fewer k-points, on the structure relaxed from parallel spins. With the two compared states relaxed and with the full k-points, this state lies 6.8 meV per Mo below parallel spins. The list leaves out the state without moments, which lies at +2586."]}}